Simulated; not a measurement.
{"formula": "Nb2TeSe3", "space_group": "P3m1", "property": "relaxed structure and formation energy", "method": {"name": "r²SCAN+rVV10", "program": "dft", "known_error": "On layered crystals in our tests, it missed measured formation enthalpies by 0.08 eV per atom and volumes by 1.9% on average. Its competing phases and elements may have used any of our builds. Put on one zero, their energies agreed within 0.13 meV per atom in nine of ten, but about one magnetic run in fifty ended in another state."}, "notes": ["A learned potential took the relaxation's first steps, and DFT finished it. No distortion of lower symmetry was looked for, except any that an order of spins or orbitals brings, so the crystal may be unstable against one.", "The values with spin–orbit coupling rest on a further run, with no atom moved and the spins started along c. All the others leave it out.", "The hull is built from a list of measured and predicted phases of these elements, in the same method. Most of those were relaxed by a learned potential and then loosely by DFT, which in a few left the potential's cell as it was.", "In our tests the cohesive energies of 22 transition metals missed by 0.4 eV per atom on average, and a compound carries its elements' errors in proportion.", "The states at the Fermi level are averaged over about 0.1 eV.", "A label such as Nb1 counts that element's sites, in the structure's order.", "The formation energy is relative to bcc Nb, trigonal Te and trigonal Se.", "Our list of phases has no other structure of this formula, so none was compared.", "r²SCAN+rVV10 can give a metal moments that are too large, or that the real one lacks, and can choose the wrong order."], "caution": "Some of these results are doubtful; see the notes after them.", "values": {"formation_energy_eV_per_atom": -0.883, "energy_above_hull_meV_per_atom": 21, "cohesive_energy_eV_per_atom": 4.91, "band_gap_eV": 0.0, "states_at_fermi_level_per_eV_per_atom": 0.37, "unenhanced_sommerfeld_coefficient_mJ_per_K2_per_mol_of_atoms": 0.86, "density_g_per_cm3": 6.44, "volume_Å3_per_atom": 23.65, "magnetic_order": "ferromagnetic", "kind_of_order_is_decided_in_this_method": false, "net_moment_μB_per_formula_unit": 1.74, "formation_energy_with_spin_orbit_eV_per_atom": -0.881, "band_gap_with_spin_orbit_eV": 0.0, "states_at_fermi_level_with_spin_orbit_per_eV_per_atom": 0.39, "dimensions_of_bonding": 2, "is_polar": true, "nearest_neighbours_Å": {"Nb–Se": 2.59, "Nb–Te": 2.8}, "neighbours": {"Nb1": "6 Se at 2.62 Å and 6 Nb at 3.53 Å [NbSe₆ trigonal prism]", "Nb2": "3 Se at 2.59 Å, 3 Te at 2.80 Å and 6 Nb at 3.53 Å [NbSe₃Te₃ trigonal prism]", "Te": "3 Nb at 2.80 Å", "Se1": "3 Nb at 2.59 Å", "Se2": "3 Nb at 2.62 Å", "Se3": "3 Nb at 2.62 Å"}, "lowest_mixture_of_other_formulas": [{"formula": "Nb5Se8", "space_group": "P6_3/mmc", "share_of_atoms": 0.542, "formation_energy_eV_per_atom": -1.054, "structure_is_by_analogy": true}, {"formula": "NbSe2", "space_group": "P6_3/mmc", "share_of_atoms": 0.25, "formation_energy_eV_per_atom": -1.009, "structure_is_from": "the Materials Project"}, {"formula": "NbTe4", "space_group": "P4/ncc", "share_of_atoms": 0.208, "formation_energy_eV_per_atom": -0.385, "structure_is_from": "the Materials Project"}], "energy_above_that_mixture_meV_per_atom": 21}, "structure": {"cell": {"a": 3.53, "c": 13.151}, "sites": [["Nb", "1a", 0, 0, 0], ["Nb", "1a", 0, 0, 0.4751], ["Te", "1b", "1/3", "2/3", 0.6217], ["Se", "1b", "1/3", "2/3", 0.3538], ["Se", "1c", "2/3", "1/3", 0.1253], ["Se", "1c", "2/3", "1/3", 0.8745]], "relaxed_in": "r²SCAN+rVV10", "before_relaxation": {"source": "a calculated one from the Open Quantum Materials Database", "space_group": "P3m1", "cell": {"a": 3.529, "c": 13.275}, "sites": [["Nb", "1a", 0, 0, 0], ["Nb", "1a", 0, 0, 0.4905], ["Te", "1b", "1/3", "2/3", 0.6369], ["Se", "1b", "1/3", "2/3", 0.3684], ["Se", "1c", "2/3", "1/3", 0.1261], ["Se", "1c", "2/3", "1/3", 0.8754]]}}, "notes_on_the_results": {"notes": ["Through its 6 Se, Nb1 shares edges with 6 Nb. Through its 3 Te and 3 Se, Nb2 shares edges with 6 Nb.", "The strongest bonds, judged by their lengths, form layers, and the shortest contact between those is Se–Se at 3.63 Å.", "The relaxed crystal is itself among the listed phases, one from OQMD.", "The magnetic order is undecided, since the lowest states are too close to rank with confidence."]}, "run_times": {"relaxation_and_ground_state": ["The learned potential PET-MAD, first guess at the structure, which DFT may not use (6 atoms): 13 s on 4 vCPUs (AMD EPYC).", "r²SCAN+rVV10 single point, 7 runs (6 atoms): from 9 s (363 k-points, light settings) to 22 s (576 k-points, spin-polarised, light settings) on 4 vCPUs (AMD EPYC), summing to 1.8 min.", "r²SCAN+rVV10 single point, 9 runs (spin-polarised, light settings): from 8 s (12 atoms, 225 k-points) to 1.7 min (24 atoms, 108 k-points) on 16 vCPUs (AMD EPYC), summing to 4.7 min.", "r²SCAN+rVV10 relaxation, 4 runs (spin-polarised): from 21 s (6 atoms, 324 k-points, 7 steps) to 33 s (6 atoms, 784 k-points, 6 steps) on 16 vCPUs (AMD EPYC), summing to 1.9 min.", "r²SCAN+rVV10 single point with band energies, 2 runs (6 atoms, 784 k-points, spin-polarised): 14 s (bands at 41 k-points) and 23 s (bands at 211 k-points) on 16 vCPUs (AMD EPYC).", "r²SCAN+rVV10 single point with density of states (6 atoms, 192 k-points, 1,536-point k-mesh for the density of states, spin-polarised): 15 s on 16 vCPUs (AMD EPYC).", "r²SCAN+rVV10+SOC single point with density of states (6 atoms, 192 k-points, 1,536-point k-mesh for the density of states): 37 s on 16 vCPUs (AMD EPYC).", "Together these used 2.3 vCPU-hours."]}}